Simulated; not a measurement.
{"material": "amorphous Ge₅₆Ti₄₄ oxide", "nominal_atomic_percent": {"Ge": 18.67, "O": 66.67, "Ti": 14.67}, "how_its_cells_were_made": "The learned potential PET-MAD-S 1.6 cooled 6 melts of about 102 atoms (starting temperature 3200 to 3900 K) at 70 to 86 K/ps, with its pressure corrected to DFT's, to 45% of their starting temperature, and then to 300 K in a few ps. VASP, in r²SCAN+rVV10 without spin, then relaxed each glass's atoms and volume at 0 K. Springs kept the hot anions from pairing. So fast a quench leaves more disorder than a real glass has, and the composition may really crystallise or unmix.", "cell": "Number 2 of 6. One cell's values scatter about the glass's.", "atoms_in_the_cell": {"Ge": 19, "O": 68, "Ti": 15}, "structure": {"method": "A learned potential's quench, last relaxed in r²SCAN+rVV10 by our DFT code.", "cubic_cell_side_angstrom": 11.022, "positions_angstrom": {"Ge": [[10.4, 5.27, 10.07], [0.5, 0.75, 3.42], [2.06, 0.2, 10.08], [7.77, 10.27, 6.37], [4.49, 3.7, 1.05], [9.77, 8.86, 8.48], [3.82, 6.59, 0.81], [7.57, 10.67, 1.71], [6.37, 1.43, 4.14], [5.29, 8.57, 3.05], [5.05, 4.1, 6.51], [6.89, 7.95, 8.36], [0.81, 8.61, 4.17], [7.03, 4.11, 4.3], [4.94, 4.86, 9.49], [7.81, 3.85, 8.35], [10.33, 10.75, 0.35], [1.54, 5.8, 2.85], [4.07, 9.26, 8.57]], "O": [[0.56, 6.45, 9.63], [9.44, 10.14, 7.26], [0.05, 3.39, 1.92], [7.5, 0.42, 7.76], [5.81, 1.5, 9.61], [3.69, 3.52, 5.58], [9.95, 1.74, 7.2], [8.2, 7.5, 2.38], [10.69, 3.98, 5.19], [4.77, 6.36, 10.31], [8.61, 6.58, 5.28], [8.55, 4.17, 6.74], [8.23, 4.66, 3.22], [4.43, 5.06, 7.83], [9.59, 5.68, 0.59], [8.32, 9.75, 4.77], [1.18, 10.17, 3.53], [9.63, 10.24, 9.71], [10.25, 1.27, 4.49], [1.82, 1.83, 3.92], [6.19, 9.67, 2.0], [10.31, 1.3, 10.46], [6.35, 7.72, 4.12], [1.41, 2.97, 6.87], [6.29, 0.3, 5.56], [9.19, 9.97, 1.49], [10.79, 5.78, 2.81], [6.12, 5.05, 5.46], [7.0, 8.76, 6.81], [4.8, 5.28, 1.68], [8.59, 3.16, 0.78], [10.21, 8.2, 3.64], [10.94, 8.06, 0.79], [7.55, 0.53, 0.21], [7.77, 2.55, 4.93], [3.94, 3.74, 10.39], [2.93, 8.14, 7.86], [0.99, 10.1, 10.98], [4.51, 1.08, 4.13], [1.36, 0.54, 8.51], [5.53, 8.54, 9.23], [4.76, 10.38, 7.35], [8.35, 8.14, 9.3], [0.25, 3.78, 10.21], [0.55, 8.8, 8.74], [6.23, 2.98, 7.3], [3.89, 1.83, 7.72], [5.92, 2.71, 1.04], [7.48, 0.9, 2.92], [0.99, 8.65, 5.9], [6.62, 4.24, 9.65], [5.72, 3.08, 3.67], [7.1, 6.31, 7.73], [1.37, 5.89, 6.6], [2.16, 4.58, 3.95], [2.61, 0.16, 5.88], [10.1, 7.35, 7.41], [4.26, 9.35, 4.28], [4.21, 7.86, 1.96], [9.14, 5.09, 8.87], [2.08, 1.65, 11.01], [0.03, 0.85, 1.72], [2.24, 5.75, 1.26], [2.8, 7.81, 10.84], [3.54, 10.35, 9.84], [3.35, 2.87, 2.06], [1.89, 7.37, 3.59], [8.32, 2.38, 9.18]], "Ti": [[8.79, 6.08, 6.98], [7.18, 2.26, 10.9], [9.63, 2.59, 5.6], [9.46, 4.25, 1.88], [9.9, 7.24, 2.0], [9.28, 0.82, 8.59], [2.26, 1.41, 7.19], [5.64, 1.18, 7.98], [0.46, 2.45, 0.39], [8.15, 7.98, 4.2], [4.27, 10.69, 5.43], [1.41, 4.34, 5.71], [1.13, 8.05, 10.47], [1.23, 7.6, 7.31], [3.38, 2.69, 3.82]]}}, "density": {"method": "The volume that VASP's r²SCAN+rVV10 gave after the learned potential's quench.", "known_error": "It was 4% from the measured density (root mean square) in 45 oxide glasses and dense films.", "g_per_cm3": 3.95}, "thermal_conductivity": {"method": "Calculated by the harmonic theory of Allen and Feldman, in r²SCAN+rVV10 without spin, by our plane-wave PAW DFT code. That relaxed the cell's atoms again at its volume, to 0.003 eV/Å, and found its force constants by perturbation theory, at 500 eV and Γ. They were interpolated to 4×4×4 wavevectors, with the long-ranged forces of the Born charges. A mode's diffusivity sums its couplings to the others by the heat flux, and we gave that sum's delta function a Gaussian's standard deviation of 1.1 meV, which is four spacings of the lower half of the modes. The modes have Bose–Einstein statistics, and the structure is frozen at every temperature. Anharmonicity, the long free paths of sound waves, any electrons' heat and a film's interfaces are left out.", "known_error": "It usually reads low, and it failed its check on films. For about 55 bulk oxide glasses at room temperature, it gave a median 0.8 of the measured value, and 0.65 to 1.1 for eight in ten. About a quarter of those were measured as diffusivities, which we multiplied by our own heat capacities. For 19 oxide and nitride films the median was 0.8 too, but that range was 0.5 to 1.6, and it predicted the changes between one laboratory's films no better than assuming none. In–Zn and In–Ga–Zn oxides read 0.45 to 0.75, and no oxide of Hf or Zr could be checked. Other temperatures are nearly unchecked, and the cold values can be much lower still, as Si₃N₄'s was at 100 K.", "at_300_k_w_per_m_k": 0.819, "along_x_y_and_z_at_300_k_w_per_m_k": [0.735, 0.867, 0.855], "by_temperature_w_per_m_k": {"100 K": 0.439, "150 K": 0.588, "200 K": 0.689, "250 K": 0.763, "300 K": 0.819, "400 K": 0.894, "500 K": 0.939, "600 K": 0.967}}, "dielectric_response": {"method": "Perturbation theory in r²SCAN+rVV10 by our DFT code, on a shifted 2×2×2 mesh, with the ions' part from the harmonic modes at Γ. One soft mode can dominate that part in a cell.", "known_error": "These weren't themselves checked against measurements. In 356 oxide cells both constants were a median 2% above those of a method in VASP, whose static constant erred by about 25% against measured oxides. That one was 1.6 to 1.8 times too high for five of nine films with much La or Zr, and only 0.4 to 0.6 of the four highest measured constants, those of Nb₂O₅, SrTa₂O₆, LaLuO₃ and a bismuth borate.", "electronic_dielectric_constant": 3.75, "static_dielectric_constant": 11.1, "mean_born_charges_e": {"Ge": 3.73, "O": -2.06, "Ti": 4.61}}, "run_times": ["r²SCAN+rVV10 relaxation, perturbation theory with a field and Allen–Feldman sums in our DFT code (102 atoms): 558 s on 16 vCPUs (AMD EPYC)."]}